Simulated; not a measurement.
{"formula": "Co10Ge3O16", "space_group": "R-3m", "property": "Bader charges", "method": {"name": "r²SCAN+U (U = 2.3 eV on Co), with Bader's analysis of the density", "program": "our DFT code", "known_error": "In our tests on over 100 crystals, our DFT code's and VASP's mean charges of an element differed by 0.01 e in the median, and by about 0.3 e at most, in perchlorates, where our DFT code's match a calculation with all the electrons."}, "notes": ["Sites are numbered by element in the order of the structure's list, and are given only where an element's atoms differ by 0.05 e or more.", "A Bader charge is not an oxidation state: in a salt it's usually smaller, and in an alloy it also counts how the atoms share the space.", "Our own script averages the atoms' charges, and gives any maximum of the density on a bond between two like atoms of a non-metal or metalloid to those atoms.", "The remaining notes are on the crystal's structure and ground state.", "In our tests on oxides, the gap in r²SCAN with a U missed measured ones by 0.5 eV on average, and was about as often too wide as too narrow.", "r²SCAN+U can choose the wrong magnetic order, or give one to a crystal that really has none."], "structure": {"cell": {"a": 5.961, "c": 28.994}, "sites": [["Co", "3a", 0, 0, 0], ["Co", "9d", 0.5, 0, 0.5], ["Co", "18h", 0.1633, 0.8367, 0.5853], ["Ge", "3b", 0, 0, 0.5], ["Ge", "6c", 0, 0, 0.311], ["O", "6c", 0, 0, 0.1236], ["O", "6c", 0, 0, 0.3727], ["O", "18h", 0.1496, 0.8504, 0.4622], ["O", "18h", 0.1639, 0.8361, 0.7079]], "relaxed_in": "r²SCAN+U (U = 2.3 eV on Co)", "starting_structure": "a measured one from the Crystallography Open Database"}, "values": {"mean_charges_e": {"Co": 1.39, "Ge": 2.45, "O": -1.33}, "charges_of_unlike_sites_e": {"O1": -1.37, "O2": -1.32, "O3": -1.33, "O4": -1.32}, "mean_basin_volumes_Å3": {"Co": 8.9, "Ge": 7.3, "O": 11.7}}, "ground_state": {"method": "r²SCAN+U", "program": "our DFT code", "energy_above_hull_meV_per_atom": 0, "magnetic_order": "ferrimagnetic"}, "run_times": {"this_property": ["Our DFT code, r²SCAN+U single point with Bader charges (29 atoms, 196 k-points, spin-polarised): 2.0 min on 16 vCPUs (AMD EPYC)."]}}